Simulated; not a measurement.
{"material": "amorphous SiO₂/largely crystalline HfO₂ with an oxide layer of 75% Pa and 25% Nb", "family": "dipole layers between amorphous silica and largely crystalline hafnia", "design": {"dopant": "Nb", "codopant": "Pa", "share": 75}, "added_cations_1e14_per_cm2": {"Nb": 1.81, "Pa": 5.44}, "method": "Learned potentials made this structure. NEP89 quenched the two films, and PET-MAD relaxed them, and then, with every mass set to 25 u, melted the middle of the stack at 5000 K, held it at 3200 K for 4.5 ps, cooled it to 1400 K in 9 ps and then to 100 K, and relaxed it. r²SCAN at 500 eV (PAW, Γ point, dipole correction) then relaxed it for up to 12 steps, towards 0.12 eV/Å. Atoms tagged 0 stayed where the potentials put them, and those tagged 2 moved as one body. The undoped stacks' and crystalline oxides' values were calculated beforehand in the DFT code, with the same PAW files. A threshold shift is the vacuum step of a blank, which is the same stack with a layer of HfO₂, less this stack's.", "check_against_measurements": "This method missed its check: for six elements, differences between mean shifts were 0.32 V off, where 0.25 was allowed and predicting no change gives 0.44. That supports a large change's direction, and not its size. The other quantities are unchecked. No measured shift was compared for Nb. No measured shift was compared for Pa.", "limits": "There is no silicon channel, gate metal or fixed charge, and the layer was put at the interface by hand. The potentials have no explicit long-range electrostatics. PET-MAD's energies favour large dipoles more than r²SCAN's do, so it probably exaggerates differences between layers. The slab's free faces can set its gap. The melt's height is fixed by an assumed volume for each oxide, which the added thickness mostly repeats.", "note": "This is one small glass. Its step scatters from glass to glass by 0.6 to 1.2 V, depending on the layer, so only the mean of many is a prediction. A state's shares are as the DFT code divides it among the atoms, and another division would give other shares.", "zero_of_the_shifts": "The blank only adds HfO₂ to HfO₂, which should shift nothing, yet its vacuum step lies 0.26 ± 0.05 V from that of the stack with no layer, for an unknown cause. So the zero of these shifts is unsure by about that much, and those from the blank were mostly more negative than the measured ones. This layer's mean shift is negative from the blank and positive from the stack with no layer, so the calculation doesn't show which way it moves a threshold.", "threshold_shift_of_all_cells_V": {"mean": -0.155, "standard_error": 0.06, "cells": 128, "mean_from_the_stack_with_no_layer": 0.11}, "r2SCAN": {"vacuum_step_hafnia_less_silica_eV": -0.612, "slab_gap_eV": 2.517, "highest_filled_state_shares": {"O": 0.95, "Si": 0.0, "Hf": 0.05, "Nb": 0.0, "Pa": 0.0}, "lowest_empty_state_shares": {"O": 0.11, "Si": 0.0, "Hf": 0.01, "Nb": 0.01, "Pa": 0.87}, "threshold_shift_V": -1.242, "largest_force_left_eV_per_angstrom": 0.856, "dopants": {"Nb": {"effective_coordination_number": 4.67, "oxygen_bond_angstrom": 1.925, "share_of_its_oxygens_on_Si": 0.0, "share_of_its_oxygens_on_Hf": 0.44}, "Pa": {"effective_coordination_number": 5.75, "oxygen_bond_angstrom": 2.179, "share_of_its_oxygens_on_Si": 0.13, "share_of_its_oxygens_on_Hf": 0.63}}, "Si_O_Si_bridges": 44, "oxygens_on_one_Si": 8, "O_O_bonds": 0}, "structure_from_the_learned_potentials": {"cell_angstrom": [10.5, 10.5, 30.0], "elements": "O O O O O O O O O O Si O O Si O Si O Si Si Si O O Si O Si Si O O O O O O O O O Si Si Si Si O O O O Si Si Si Si O O O O O O Si O Si Si Si O Si Si O O O Si O O O O O O O Hf O O Hf O O O Hf Hf O Hf O Hf Hf Hf Hf O Hf O O Hf O O O Hf Hf Hf O O O O O O O O O O O O Hf Hf O Hf Hf O O O Hf O O Hf O O O O O Hf O O O O O O Hf O O Hf O O O O Hf O O O Nb Pa O Pa O O O Pa O O O O O O Pa O Pa O O O Nb Pa O O O", "tags": "0000001010011001100101110011100000010111111100110101001010111010101111111112112222111122112121221122222111122212112212111111212121221221221122221111111111111111111111111111", "positions_angstrom": [[5.554, 1.892, 6.4], [6.562, 4.452, 5.892], [10.26, 9.547, 7.838], [0.335, 1.472, 8.956], [4.855, 10.169, 7.765], [3.696, 0.195, 5.424], [1.93, 2.63, 17.273], [0.95, 10.071, 5.511], [2.687, 8.91, 9.881], [6.982, 8.707, 7.866], [5.445, 3.518, 6.694], [8.168, 2.894, 13.628], [4.178, 1.736, 12.358], [2.313, 3.588, 6.328], [0.058, 5.784, 8.103], [3.454, 7.471, 9.78], [0.018, 4.028, 12.959], [0.138, 5.9, 6.489], [1.889, 1.726, 8.56], [5.456, 8.391, 11.596], [4.656, 7.613, 8.67], [4.208, 7.36, 11.216], [8.987, 4.275, 13.514], [6.525, 5.547, 10.373], [2.177, 0.62, 5.884], [10.296, 10.442, 9.166], [7.488, 8.24, 14.648], [2.418, 0.058, 11.97], [7.859, 3.376, 9.58], [8.821, 9.131, 5.807], [3.919, 3.954, 6.236], [5.776, 3.847, 8.284], [0.394, 7.495, 6.139], [2.238, 0.575, 7.492], [6.264, 9.827, 5.624], [7.466, 1.497, 13.151], [7.304, 8.705, 6.252], [2.886, 1.56, 11.468], [0.718, 5.87, 9.612], [8.253, 5.296, 12.475], [9.688, 2.415, 11.159], [5.821, 9.235, 10.218], [6.608, 7.364, 12.11], [0.404, 3.376, 11.508], [7.601, 5.665, 6.334], [6.919, 4.729, 9.088], [8.351, 1.98, 10.337], [8.345, 0.194, 13.591], [7.612, 5.646, 7.957], [2.293, 6.367, 9.492], [9.173, 5.46, 5.888], [6.618, 1.443, 18.61], [2.057, 3.175, 7.876], [10.387, 9.056, 6.295], [0.373, 9.765, 10.466], [5.102, 0.3, 6.28], [8.65, 9.122, 13.905], [5.566, 8.991, 8.63], [0.715, 4.409, 10.31], [1.774, 9.345, 11.146], [6.781, 5.77, 11.963], [7.103, 7.134, 5.797], [5.139, 9.442, 12.746], [1.957, 2.213, 5.462], [10.393, 7.497, 12.161], [1.336, 4.87, 5.978], [8.741, 0.571, 9.543], [9.175, 8.531, 12.457], [1.738, 2.594, 11.916], [10.344, 6.798, 10.659], [2.89, 1.588, 9.837], [1.351, 10.421, 17.147], [4.371, 0.37, 13.902], [8.558, 9.776, 20.463], [4.734, 7.123, 20.753], [1.378, 7.318, 23.044], [8.344, 1.758, 20.942], [10.424, 6.616, 13.502], [8.378, 5.952, 24.519], [10.128, 4.653, 24.148], [4.881, 2.069, 23.047], [4.881, 5.95, 24.516], [3.13, 0.789, 16.86], [6.772, 5.254, 15.805], [4.921, 8.277, 19.061], [8.319, 8.201, 19.098], [6.626, 9.902, 24.146], [6.631, 4.656, 24.146], [4.757, 7.983, 16.927], [0.681, 3.368, 18.738], [6.627, 8.429, 22.754], [9.374, 4.416, 19.261], [1.377, 2.067, 23.048], [5.562, 2.847, 16.321], [1.377, 8.758, 24.569], [8.376, 0.7, 24.523], [6.726, 0.469, 20.432], [1.367, 8.644, 18.55], [10.126, 9.904, 24.147], [3.129, 3.179, 22.762], [10.128, 3.179, 22.76], [8.375, 8.759, 24.566], [4.882, 3.509, 24.573], [1.243, 9.936, 20.115], [9.697, 9.437, 18.065], [7.794, 10.385, 16.368], [6.634, 9.431, 19.031], [4.875, 0.7, 24.518], [10.128, 8.429, 22.756], [3.128, 8.43, 22.756], [0.163, 4.47, 17.063], [8.378, 7.317, 23.041], [3.297, 7.607, 15.628], [2.995, 1.618, 15.026], [4.877, 7.318, 23.042], [3.129, 4.653, 24.149], [8.506, 7.073, 20.768], [1.379, 5.948, 24.517], [1.487, 7.93, 16.62], [10.204, 5.968, 20.439], [1.358, 4.73, 20.03], [6.135, 1.423, 14.078], [10.017, 0.657, 20.43], [4.806, 9.807, 20.594], [8.379, 3.51, 24.573], [5.014, 0.259, 16.163], [10.126, 5.9, 22.561], [10.349, 7.218, 18.873], [8.378, 2.067, 23.048], [8.226, 2.464, 16.638], [1.378, 3.507, 24.576], [3.121, 0.651, 22.562], [1.854, 5.867, 15.26], [3.128, 5.902, 22.562], [10.124, 0.651, 22.563], [3.03, 6.026, 20.442], [4.878, 8.758, 24.57], [6.625, 0.652, 22.562], [6.525, 7.245, 16.109], [1.349, 7.11, 21.004], [1.375, 0.699, 24.521], [6.63, 5.901, 22.559], [6.631, 3.18, 22.759], [3.127, 9.905, 24.147], [5.755, 4.829, 12.768], [6.693, 7.164, 18.24], [3.39, 9.776, 18.446], [4.717, 3.706, 18.113], [1.531, 3.493, 15.244], [1.384, 8.189, 12.18], [3.234, 0.68, 20.31], [7.292, 1.577, 11.53], [6.48, 4.266, 18.421], [4.949, 1.798, 20.927], [9.864, 0.427, 16.544], [3.919, 4.684, 16.738], [3.259, 9.345, 14.833], [4.863, 6.597, 14.794], [3.146, 4.039, 13.997], [9.289, 4.793, 15.017], [0.146, 1.951, 15.207], [10.453, 6.754, 15.63], [1.366, 1.958, 20.729], [8.292, 4.466, 17.311], [3.94, 4.433, 19.604], [3.99, 1.874, 18.384], [2.919, 7.296, 18.877], [6.553, 1.226, 16.801], [5.046, 4.382, 14.699], [10.09, 1.663, 18.643], [8.646, 6.774, 16.788], [9.903, 9.105, 14.993]]}, "structure_after_r2SCAN": {"cell_angstrom": [10.5, 10.5, 30.0], "elements": "O O O O O O O O O O Si O O Si O Si O Si Si Si O O Si O Si Si O O O O O O O O O Si Si Si Si O O O O Si Si Si Si O O O O O O Si O Si Si Si O Si Si O O O Si O O O O O O O Hf O O Hf O O O Hf Hf O Hf O Hf Hf Hf Hf O Hf O O Hf O O O Hf Hf Hf O O O O O O O O O O O O Hf Hf O Hf Hf O O O Hf O O Hf O O O O O Hf O O O O O O Hf O O Hf O O O O Hf O O O Nb Pa O Pa O O O Pa O O O O O O Pa O Pa O O O Nb Pa O O O", "tags": "0000001010011001100101110011100000010111111100110101001010111010101111111112112222111122112121221122222111122212112212111111212121221221221122221111111111111111111111111111", "positions_angstrom": [[5.554, 1.892, 6.4], [6.562, 4.452, 5.892], [10.26, 9.547, 7.838], [0.335, 1.472, 8.956], [4.855, 10.169, 7.765], [3.696, 0.195, 5.424], [1.852, 2.898, 16.762], [0.95, 10.071, 5.511], [2.707, 8.949, 9.831], [6.982, 8.707, 7.866], [5.445, 3.518, 6.694], [8.152, 3.045, 13.373], [4.258, 1.826, 12.247], [2.313, 3.588, 6.328], [0.058, 5.784, 8.103], [3.453, 7.494, 9.768], [-0.03, 4.157, 12.71], [0.138, 5.9, 6.489], [1.889, 1.726, 8.56], [5.414, 8.472, 11.572], [4.656, 7.613, 8.67], [4.198, 7.404, 11.209], [8.964, 4.422, 13.333], [6.456, 5.514, 10.375], [2.177, 0.62, 5.884], [10.296, 10.442, 9.166], [7.567, 8.584, 14.46], [2.433, 0.129, 11.933], [7.903, 3.4, 9.535], [8.821, 9.131, 5.807], [3.919, 3.954, 6.236], [5.776, 3.847, 8.284], [0.394, 7.495, 6.139], [2.238, 0.575, 7.492], [6.264, 9.827, 5.624], [7.586, 1.575, 13.001], [7.304, 8.705, 6.252], [2.915, 1.622, 11.452], [0.764, 5.855, 9.579], [8.254, 5.482, 12.35], [9.714, 2.343, 11.084], [5.778, 9.316, 10.204], [6.637, 7.504, 12.004], [0.404, 3.351, 11.363], [7.601, 5.665, 6.334], [6.919, 4.729, 9.088], [8.356, 1.973, 10.242], [8.62, 0.38, 13.386], [7.612, 5.646, 7.957], [2.322, 6.368, 9.466], [9.173, 5.46, 5.888], [6.407, 2.036, 18.236], [2.057, 3.175, 7.876], [10.387, 9.056, 6.295], [0.394, 9.788, 10.462], [5.102, 0.3, 6.28], [8.846, 9.312, 13.785], [5.566, 8.991, 8.63], [0.764, 4.338, 10.161], [1.82, 9.399, 11.108], [6.738, 5.901, 11.929], [7.103, 7.134, 5.797], [5.034, 9.49, 12.733], [1.957, 2.213, 5.462], [10.528, 7.5, 12.139], [1.336, 4.87, 5.978], [8.729, 0.558, 9.464], [9.342, 8.576, 12.406], [1.736, 2.642, 11.964], [10.433, 6.754, 10.666], [2.88, 1.654, 9.834], [1.337, 10.808, 17.023], [4.47, 0.539, 13.828], [8.585, 10.289, 20.448], [4.89, 7.687, 20.445], [1.545, 7.908, 22.669], [8.498, 2.318, 20.514], [10.588, 6.626, 13.474], [8.545, 6.542, 24.144], [10.295, 5.243, 23.773], [5.048, 2.659, 22.672], [5.048, 6.54, 24.141], [3.074, 1.129, 16.567], [6.857, 5.64, 15.707], [5.184, 8.875, 18.831], [8.468, 8.755, 19.031], [6.793, 10.492, 23.771], [6.798, 5.246, 23.772], [5.186, 8.703, 16.777], [0.921, 3.773, 18.429], [6.794, 9.019, 22.379], [9.655, 4.818, 18.96], [1.544, 2.657, 22.673], [5.748, 3.293, 16.023], [1.544, 9.348, 24.194], [8.543, 1.29, 24.148], [6.852, 1.092, 20.129], [1.472, 8.958, 18.613], [10.293, 10.494, 23.772], [3.296, 3.769, 22.387], [10.295, 3.769, 22.385], [8.542, 9.349, 24.191], [5.049, 4.099, 24.198], [1.439, 10.446, 20.004], [9.887, 10.08, 18.296], [7.887, 10.63, 16.324], [6.844, 10.052, 18.772], [5.042, 1.29, 24.143], [10.295, 9.019, 22.382], [3.295, 9.02, 22.381], [0.366, 4.935, 16.73], [8.545, 7.907, 22.666], [3.422, 8.094, 16.002], [2.99, 1.87, 14.68], [5.044, 7.908, 22.667], [3.296, 5.243, 23.774], [8.707, 7.523, 20.536], [1.546, 6.538, 24.142], [1.457, 8.409, 16.648], [10.373, 6.369, 20.086], [1.634, 5.269, 19.593], [6.344, 1.367, 14.018], [10.117, 1.083, 20.042], [4.976, 10.377, 20.317], [8.546, 4.1, 24.198], [5.028, 0.74, 15.994], [10.292, 6.49, 22.186], [10.351, 7.651, 18.566], [8.545, 2.657, 22.673], [8.388, 2.634, 16.314], [1.544, 4.097, 24.201], [3.288, 1.241, 22.187], [2.259, 6.544, 15.241], [3.295, 6.492, 22.187], [10.291, 1.241, 22.188], [3.302, 6.473, 20.055], [5.045, 9.348, 24.195], [6.792, 1.242, 22.187], [6.776, 7.658, 16.005], [1.57, 7.707, 20.482], [1.542, 1.289, 24.146], [6.797, 6.492, 22.184], [6.798, 3.77, 22.384], [3.294, 10.495, 23.772], [5.749, 5.096, 12.902], [6.974, 7.691, 18.115], [3.444, 10.176, 18.245], [5.082, 3.901, 18.197], [1.469, 3.496, 14.692], [1.503, 8.213, 12.124], [3.355, 1.171, 19.983], [7.276, 1.577, 11.408], [6.84, 4.613, 18.277], [5.114, 2.395, 20.523], [9.931, 0.757, 16.396], [4.226, 5.062, 16.966], [3.254, 9.796, 15.057], [4.945, 7.09, 14.943], [3.044, 4.411, 13.948], [9.344, 4.831, 14.833], [0.14, 1.986, 14.741], [10.785, 6.978, 15.59], [1.475, 2.527, 20.264], [8.471, 4.733, 16.983], [4.385, 4.838, 19.606], [3.797, 2.347, 18.141], [3.236, 7.644, 18.362], [6.65, 1.584, 16.429], [4.932, 4.973, 14.852], [10.154, 2.174, 18.275], [8.841, 6.917, 16.49], [10.018, 9.301, 14.943]]}, "run_times": ["melt and quench of 2 cells with the learned potential PET-MAD, 64 runs (172 atoms): 2,257 to 5,533 s each on 4 vCPUs (AMD EPYC, Intel Xeon).", "r²SCAN relaxation, 128 runs (172 atoms): 308 to 2,374 s each on 16 vCPUs (AMD EPYC, Intel Xeon).", "HSE06 single point, 4 runs (172 atoms): 555 to 691 s each on 16 vCPUs (AMD EPYC)."]}